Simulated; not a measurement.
{"formula": "LiHg2(NO3)2", "space_group": "C2/m", "property": "relaxed structure and formation energy", "method": {"name": "r²SCAN", "program": "dft", "known_error": "On oxides and halides in our tests, it missed measured formation enthalpies by 0.07 eV per atom and volumes by 1% on average. Its competing phases and elements may have used any of our builds. Put on one zero, their energies agreed within 0.13 meV per atom in nine of ten, but about one magnetic run in fifty ended in another state."}, "notes": ["A learned potential took the relaxation's first steps, and DFT finished it. No distortion of lower symmetry was looked for, except any that an order of spins or orbitals brings, so the crystal may be unstable against one.", "The values with spin–orbit coupling rest on a further run, with no atom moved. All the others leave it out.", "The hull is built from a list of measured and predicted phases of these elements, in the same method. Most of those were relaxed by a learned potential and then loosely by DFT, which in a few left the potential's cell as it was.", "The states at the Fermi level are averaged over about 0.1 eV.", "A label such as O1 counts that element's sites, in the structure's order.", "The formation energy is relative to bcc Li, solid Hg, N₂ molecules and O₂ molecules.", "Our list of phases has no other structure of this formula, so none was compared."], "structure": {"cell": {"a": 8.33, "b": 5.115, "c": 7.284, "beta": 97.94}, "sites": [["Li", "2a", 0, 0, 0], ["Hg", "4i", 0.2578, 0, 0.5696], ["N", "4i", 0.3902, 0, 0.1653], ["O", "4i", 0.2443, 0, 0.1091], ["O", "8j", 0.0335, 0.2881, 0.8007]], "relaxed_in": "r²SCAN", "before_relaxation": {"source": "a calculated one from the Alexandria database", "space_group": "C2/m", "cell": {"a": 8.54, "b": 5.218, "c": 7.59, "beta": 99.22}, "sites": [["Li", "2a", 0, 0, 0], ["Hg", "4i", 0.2665, 0, 0.5717], ["N", "4i", 0.3888, 0, 0.1654], ["O", "4i", 0.243, 0, 0.1127], ["O", "8j", 0.035, 0.2896, 0.8028]]}}, "values": {"formation_energy_eV_per_atom": -0.566, "energy_above_hull_meV_per_atom": 99, "cohesive_energy_eV_per_atom": 3.21, "band_gap_eV": 0.0, "states_at_fermi_level_per_eV_per_atom": 0.04, "unenhanced_sommerfeld_coefficient_mJ_per_K2_per_mol_of_atoms": 0.1, "density_g_per_cm3": 5.75, "volume_Å3_per_atom": 13.97, "magnetic_order": "none", "formation_energy_with_spin_orbit_eV_per_atom": -0.559, "band_gap_with_spin_orbit_eV": 0.0, "states_at_fermi_level_with_spin_orbit_per_eV_per_atom": 0.04, "dimensions_of_bonding": 3, "is_polar": false, "nearest_neighbours_Å": {"N–O": 1.23, "Li–O": 2.08, "Hg–Hg": 2.75}, "neighbours": {"Li": "6 O (2 at 2.08 and 4 at 2.11 Å) [LiO₆ octahedron]", "Hg": "2 Hg at 2.75 Å and 2 O at 2.87 Å [2 more O at 3.06 Å]", "N": "3 O (1 at 1.23 and 2 at 1.26 Å)", "O1": "1 N at 1.23 Å and 1 Li at 2.08 Å", "O2": "1 N at 1.26 Å, 1 Li at 2.11 Å and 1 Hg at 2.87 Å"}, "lowest_mixture_of_other_formulas": [{"formula": "LiNO3", "space_group": "R-3c", "share_of_atoms": 0.455, "formation_energy_eV_per_atom": -1.028, "structure_is_from": "the Materials Project"}, {"formula": "Hg2O(NO3)", "space_group": "P2_1/c", "share_of_atoms": 0.318, "formation_energy_eV_per_atom": -0.387, "structure_is_from": "the Materials Project"}, {"formula": "HgO", "space_group": "Pnma", "share_of_atoms": 0.182, "formation_energy_eV_per_atom": -0.403, "structure_is_from": "the Materials Project"}, {"formula": "N2", "space_group": "Pa-3", "share_of_atoms": 0.045, "formation_energy_eV_per_atom": -0.016, "structure_is_from": "the Materials Project"}], "energy_above_that_mixture_meV_per_atom": 99}, "notes_on_the_results": {"notes": ["Through its 6 O, Li shares corners with 6 N. Through its 3 O, N shares corners with 3 Li. That count leaves out Hg.", "No lower state came from starting with parallel spins.", "Its Fermi level lies about 1.4 eV below a gap of about 0.4 eV, with 1 hole between them for every 11 atoms."]}, "run_times": {"relaxation_and_ground_state": ["The learned potential PET-MAD, first guess at the structure, which DFT may not use (11 atoms): 19 s on 4 vCPUs (AMD EPYC).", "r²SCAN single point, 4 runs (11 atoms): from 10 s (64 k-points, spin-polarised) to 18 s (120 k-points, spin-polarised, light settings) on 4 vCPUs (Intel Xeon), summing to 58 s.", "r²SCAN relaxation, 2 runs (11 atoms): 15 s (288 k-points, 10 steps) and 19 s (588 k-points, 6 steps) on 16 vCPUs (Intel Xeon).", "r²SCAN single point with band energies (11 atoms, 300 k-points, bands at 382 k-points): 12 s on 16 vCPUs (Intel Xeon).", "r²SCAN single point with density of states (11 atoms, 147 k-points, 1,176-point k-mesh for the density of states): 14 s on 16 vCPUs (Intel Xeon).", "r²SCAN+SOC single point with density of states (11 atoms, 147 k-points, 1,176-point k-mesh for the density of states): 51 s on 16 vCPUs (Intel Xeon).", "Together these used 35 vCPU-minutes."]}}